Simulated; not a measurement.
{"formula": "InGaAs2", "space_group": "R3m", "property": "piezoelectric response", "method": {"name": "r²SCAN+rVV10, from the Berry phases and stresses of strained cells, the Born charges and the vibrations at Γ, at 0 K, with the response to a field in r²SCAN", "program": "dft", "known_error": "In our tests of r²SCAN on three crystals like wurtzite, d₃₃ was 2 to 20% from the measured one, and a soft crystal's coefficients, or those whose electrons' and atoms' parts largely cancel, can be much further off."}, "notes": ["The coefficients are the independent ones of one domain, in Voigt's notation, with x along a and y in the plane of a and b. e is for a held strain, and d for a free crystal."], "caution": "Some of these results are doubtful; see the notes after them.", "values": {"largest_longitudinal_e_C_per_m2": null, "largest_longitudinal_d_pC_per_N": null, "largest_shear_d_pC_per_N": null, "size_of_hydrostatic_d_pC_per_N": null, "largest_longitudinal_g_mV_m_per_N": null, "largest_thickness_coupling_k2_percent": null, "largest_shear_thickness_coupling_k2_percent": null, "largest_clamped_film_e31f_C_per_m2": null, "largest_harvesting_figure_GPa": null, "e_C_per_m2": null, "d_pC_per_N": null}, "structure": {"cell": {"a": 4.147, "c": 20.384}, "sites": [["In", "3a", 0, 0, 0], ["Ga", "3a", 0, 0, 0.4995], ["As", "3a", 0, 0, 0.1291], ["As", "3a", 0, 0, 0.619]], "relaxed_in": "r²SCAN+rVV10", "starting_structure": "a calculated one from the Alexandria database"}, "ground_state": {"method": "r²SCAN+rVV10", "program": "dft", "energy_above_hull_meV_per_atom": 34, "magnetic_order": "none"}, "notes_on_the_results": {"notes": ["The numbers that follow are only as calculated, and are too unsure to count as results. In r²SCAN+rVV10 the least direct gap is only 0.16 eV, which is too small for us to rely on the response to a field.", "Piezoelectric stress coefficients, with x along a and y in the plane of a and b: e₁₅ = 0.08, e₂₂ = 0.17, e₃₁ = 0.10 and e₃₃ = −0.19 C/m². Strain coefficients, for a free crystal, as calculated but too unsure to count: d₁₅ = 1.0, d₂₂ = 2.1, d₃₁ = 1.1 and d₃₃ = −2.0 pC/N.", "Elastic constants, with the atoms free and no field: C₁₁ = 117, C₁₂ = 40.4, C₁₃ = 35.7, C₃₃ = 133, C₄₄ = 31.5 and C₁₄ = −10.5 GPa.", "The longitudinal e is largest in size along (x, y, z) = (0.00, 0.96, 0.29), at +0.22 C/m². Of that, +1.02 comes from the electrons with the atoms held, and −0.80 from the atoms' shifts, to which the vibration at 235 cm⁻¹ (50% As and 46% Ga, by kinetic energy) gives −0.50.", "A plate's most nearly longitudinal thickness vibration has a coupling k² of up to 0.3%, with the plate's normal along (x, y, z) = (0.00, 0.96, 0.28). Along it, the static permittivity with the cell held is 16.4, and the stiffness against stretching is 125 GPa. A shear thickness vibration's k² is up to 0.5%, with the normal along a. Its motion is along (x, y, z) = (0.00, 0.81, −0.59), with an e of 0.19 C/m² in size and a stiffness at zero field of 45.9 GPa. The static permittivity along that normal is 16.5.", "In a film that its substrate holds in the plane, the transverse coefficient e₃₁,f, which is the charge on its faces for a stretch in the plane, is up to 0.22 C/m² in size, with the film's normal along (x, y, z) = (0.00, −0.87, 0.50). With that normal, e₃₁,f is +0.22 C/m² for a stretch along (x, y, z) = (1.00, 0.00, 0.00), against −0.13 for one across that. Of the +0.22, +0.88 comes from the electrons with the atoms held, and −0.66 from the atoms' shifts. The harvesting figure e₃₁,f²/ε is up to 0.3 GPa, with the normal along (x, y, z) = (0.00, −0.85, 0.52), where the film's relative permittivity is 16.1.", "In size, the largest longitudinal d is 2.4 pC/N, along (x, y, z) = (0.00, 0.97, 0.23). The largest voltage coefficient g of a plate with electrodes on its faces, which is d over the free crystal's permittivity, both along its normal, is 16.5 mV m/N, along (x, y, z) = (0.00, 0.97, 0.24). The largest shear coefficient of any cut is 4.4 pC/N in size, with the field along a, and the shear in a plane that contains the field. The hydrostatic coefficient, which is the polarisation that an equal pressure on all sides gives, is 0.2 pC/N in size. For a field along the polar axis, in whichever sense gives the larger result, the least of the three principal strain coefficients is −1.1 pC/N.", "The electrons' and the atoms' parts largely cancel, so e and the figures that follow from it are rough.", "The remaining notes are on the crystal's structure and ground state.", "Another structure of this formula, one from Alexandria in space group I-42d, lies 25 meV per atom below the crystal.", "In r²SCAN+rVV10, a gap as narrow as this crystal's is often half the real one, or less."]}, "run_times": {"this_property": ["r²SCAN+rVV10 finite-difference Γ-point phonons with their ground state (4 atoms, 392 k-points): 26 s on 16 vCPUs (AMD EPYC).", "r²SCAN DFPT permittivity and Born charges with their ground state (4 atoms, 392 k-points, 1,568-point k-mesh for the density and further k-points of its own for the field's response): 50 s on 16 vCPUs (AMD EPYC).", "r²SCAN+rVV10 single point with Berry-phase polarisation (4 atoms, 11×11×11 k-mesh): 60 s on 4 vCPUs (AMD EPYC).", "r²SCAN+rVV10 single point with Berry-phase polarisation, 4 runs (4 atoms, 11×11×11 k-mesh): 31 to 34 s each on 16 vCPUs (AMD EPYC), summing to 2.2 min.", "Together these used 59 vCPU-minutes."]}}